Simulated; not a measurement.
{"formula": "Ta2V", "space_group": "Cmcm", "property": "relaxed structure and formation energy", "method": {"name": "r²SCAN", "program": "dft", "known_error": "On alloys and other crystals with few anions or none in our tests, it missed measured formation enthalpies by 0.05 eV per atom and volumes by 1.5% on average. Its competing phases and elements may have used any of our builds. Put on one zero, their energies agreed within 0.13 meV per atom in nine of ten, but about one magnetic run in fifty ended in another state."}, "notes": ["A learned potential took the relaxation's first steps, and DFT finished it. No distortion of lower symmetry was looked for, except any that an order of spins or orbitals brings, so the crystal may be unstable against one.", "The values with spin–orbit coupling rest on a further run, with no atom moved. All the others leave it out.", "The hull is built from a list of measured and predicted phases of these elements, in the same method. Most of those were relaxed by a learned potential and then loosely by DFT, which in a few left the potential's cell as it was.", "In our tests the cohesive energies of 22 transition metals missed by 0.4 eV per atom on average, and a compound carries its elements' errors in proportion.", "The states at the Fermi level are averaged over about 0.1 eV.", "A label such as Ta1 counts that element's sites, in the structure's order.", "The formation energy is relative to bcc Ta and bcc V.", "Our list of phases has no other structure of this formula, so none was compared."], "values": {"formation_energy_eV_per_atom": -0.018, "energy_above_hull_meV_per_atom": 55, "cohesive_energy_eV_per_atom": 6.88, "band_gap_eV": 0.0, "states_at_fermi_level_per_eV_per_atom": 0.52, "unenhanced_sommerfeld_coefficient_mJ_per_K2_per_mol_of_atoms": 1.21, "density_g_per_cm3": 13.67, "volume_Å3_per_atom": 16.72, "magnetic_order": "none", "formation_energy_with_spin_orbit_eV_per_atom": -0.026, "band_gap_with_spin_orbit_eV": 0.0, "states_at_fermi_level_with_spin_orbit_per_eV_per_atom": 0.52, "dimensions_of_bonding": 3, "is_polar": false, "nearest_neighbours_Å": {"V–V": 2.5, "Ta–V": 2.54, "Ta–Ta": 2.68}, "neighbours": {"Ta1": "4 V at 2.60 Å and 8 Ta (2 at 2.68, 4 at 3.05 and 2 at 3.11 Å) [icosahedron]", "Ta2": "4 V (2 at 2.54 and 2 at 2.73 Å) and 8 Ta (2 at 2.68, 2 at 3.00 and 4 at 3.03 Å) [icosahedron]", "Ta3": "10 Ta at 3.00 to 3.24 Å and 6 V (4 at 3.03 and 2 at 3.12 Å)", "V": "2 V at 2.50 and 2.66 Å and 10 Ta at 2.54 to 3.12 Å [icosahedron]"}, "lowest_mixture_of_other_formulas": [{"formula": "TaV2", "space_group": "P6_3/mmc", "share_of_atoms": 0.5, "formation_energy_eV_per_atom": -0.136, "structure_is_by_analogy": true}, {"formula": "Ta", "space_group": "P-42_1m", "share_of_atoms": 0.5, "formation_energy_eV_per_atom": -0.01, "lies_below_the_elements_reference": true, "structure_is_from": "the Materials Project"}], "energy_above_that_mixture_meV_per_atom": 55}, "structure": {"cell": {"a": 5.16, "b": 9.186, "c": 8.464}, "sites": [["Ta", "4a", 0, 0, 0], ["Ta", "4c", 0, 0.1793, 0.25], ["Ta", "8f", 0, 0.3336, 0.5628], ["V", "8g", 0.2424, 0.4202, 0.25]], "relaxed_in": "r²SCAN", "before_relaxation": {"source": "a calculated one from the Open Quantum Materials Database", "space_group": "Cmcm", "cell": {"a": 5.153, "b": 9.212, "c": 8.517}, "sites": [["Ta", "4a", 0, 0, 0], ["Ta", "4c", 0, 0.1798, 0.25], ["Ta", "8f", 0, 0.3336, 0.5629], ["V", "8g", 0.2419, 0.4209, 0.25]]}}, "notes_on_the_results": {"notes": ["The TaV₂ in the mixture lies 15 meV per atom below a measured form, which is in space group Fd-3m (COD 1527465).", "No lower state came from starting with parallel or opposed spins."]}, "run_times": {"relaxation_and_ground_state": ["The learned potential PET-OMat, first guess at the structure, which DFT may not use (12 atoms): 12 s on 4 vCPUs (AMD EPYC).", "r²SCAN single point, 7 runs (12 atoms): from 21 s (48 k-points, spin-polarised) to 74 s (180 k-points, spin-polarised, light settings) on 4 vCPUs (Intel Xeon), summing to 4.5 min.", "r²SCAN single point, 4 runs: from 16 s (12 atoms, 480 k-points) to 35 s (24 atoms, 90 k-points, spin-polarised, light settings) on 16 vCPUs (Intel Xeon), summing to 96 s.", "r²SCAN relaxation (12 atoms, 180 k-points, 6 steps): 17 s on 16 vCPUs (Intel Xeon).", "r²SCAN single point with band energies (12 atoms, 256 k-points, bands at 193 k-points): 8 s on 16 vCPUs (AMD EPYC).", "r²SCAN single point with density of states (12 atoms, 108 k-points, 864-point k-mesh for the density of states): 17 s on 16 vCPUs (Intel Xeon).", "r²SCAN+SOC single point with density of states (12 atoms, 108 k-points, 864-point k-mesh for the density of states): 43 s on 16 vCPUs (Intel Xeon).", "Together these used 67 vCPU-minutes."]}}